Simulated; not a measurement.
{"formula": "RhAu4", "space_group": "I4/m", "property": "relaxed structure and formation energy", "method": {"name": "r²SCAN", "program": "our DFT code", "known_error": "On alloys and other crystals with few anions or none in our tests, it missed measured formation enthalpies by 0.05 eV per atom and volumes by 1.5% on average. Its competing phases and elements may have used any of our builds. Put on one zero, their energies agreed within 0.13 meV per atom in nine of ten, but about one magnetic run in fifty ended in another state."}, "notes": ["A learned potential took the relaxation's first steps, and DFT finished it. No distortion of lower symmetry was looked for, except any that an order of spins or orbitals brings, so the crystal may be unstable against one.", "The values with spin–orbit coupling rest on a further run, with no atom moved. All the others leave it out. In our tests on six compounds, our DFT code and VASP differed by 0.01 eV per atom on average in the coupling's effect on the formation energy.", "The hull is built from a list of measured and predicted phases of these elements, in the same method. Most of those were relaxed by a learned potential and then loosely by DFT, which in a few left the potential's cell as it was.", "In our tests the cohesive energies of 22 transition metals missed by 0.4 eV per atom on average, and a compound carries its elements' errors in proportion.", "The states at the Fermi level are averaged over about 0.1 eV.", "The formation energy is relative to fcc Rh and fcc Au.", "Our list of phases has no other structure of this formula, so none was compared."], "values": {"formation_energy_eV_per_atom": 0.095, "energy_above_hull_meV_per_atom": 95, "cohesive_energy_eV_per_atom": 3.73, "band_gap_eV": 0.0, "states_at_fermi_level_per_eV_per_atom": 0.46, "unenhanced_sommerfeld_coefficient_mJ_per_K2_per_mol_of_atoms": 1.08, "density_g_per_cm3": 17.68, "volume_Å3_per_atom": 16.73, "magnetic_order": "none", "formation_energy_with_spin_orbit_eV_per_atom": 0.079, "band_gap_with_spin_orbit_eV": 0.0, "states_at_fermi_level_with_spin_orbit_per_eV_per_atom": 0.49, "dimensions_of_bonding": 3, "is_polar": false, "nearest_neighbours_Å": {"Au–Au": 2.84, "Rh–Au": 2.85}, "neighbours": {"Rh": "12 Au (4 at 2.85 and 8 at 2.87 Å) [cuboctahedron]", "Au": "9 Au (2 at 2.84, 2 at 2.85 and 5 at 2.90 Å) and 3 Rh (1 at 2.85 and 2 at 2.87 Å) [cuboctahedron]"}, "lowest_mixture_of_other_formulas": [{"formula": "Au", "share_of_atoms": 0.8}, {"formula": "Rh", "share_of_atoms": 0.2}], "energy_above_that_mixture_meV_per_atom": 95}, "structure": {"cell": {"a": 6.394, "c": 4.093}, "sites": [["Rh", "2a", 0, 0, 0], ["Au", "8h", 0.2026, 0.3977, 0]], "relaxed_in": "r²SCAN", "before_relaxation": {"source": "a calculated one from the Alexandria database", "space_group": "I4/m", "cell": {"a": 6.46, "c": 4.134}, "sites": [["Rh", "2a", 0, 0, 0], ["Au", "8h", 0.2025, 0.398, 0]]}}, "notes_on_the_results": {"notes": ["No lower state came from starting with parallel or opposed spins."]}, "run_times": {"relaxation_and_ground_state": ["The learned potential PET-MAD, first guess at the structure, which DFT may not use (5 atoms): 20 s on 4 vCPUs (AMD EPYC).", "Our DFT code, r²SCAN single point, 9 runs: from 8 s (5 atoms, 384 k-points, light settings) to 47 s (10 atoms, 192 k-points, spin-polarised, light settings) on 4 vCPUs, summing to 2.6 min.", "Our DFT code, r²SCAN relaxation (5 atoms, 500 k-points, 6 steps): 13 s on 4 vCPUs (Intel Xeon Platinum 8488C).", "Our DFT code, r²SCAN single point with band energies (5 atoms, 640 k-points, bands at 366 k-points): 29 s on 4 vCPUs (Intel Xeon 6975P-C).", "Our DFT code, r²SCAN single point with density of states (5 atoms, 7×7×7 k-mesh, 14×14×14 k-mesh for the density of states): 10 s on 4 vCPUs (AMD EPYC 9R45).", "Our DFT code, r²SCAN+SOC single point with density of states (5 atoms, 7×7×7 k-mesh, 14×14×14 k-mesh for the density of states): 4 s on one H100 GPU.", "Together these used 15 vCPU-minutes and 4 s of an H100."]}}